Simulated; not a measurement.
{"formula": "NaAgCdF4", "space_group": "Imma", "property": "effective masses", "method": {"name": "r²SCAN without spin–orbit coupling or phonons, as the bare bands' conductivity masses, averaged over each edge's carriers at 300 K", "program": "The DFT code and BoltzTraP2 26.3.1"}, "notes": ["A carrier's mass is the harmonic mean over directions.", "The distance to the next band is the least at one k-point, among the states within 0.1 eV of the edge.", "Coordinates of k are in the reciprocal axes of the conventional cell.", "The remaining notes are on the crystal's structure and ground state.", "r²SCAN puts Cu's and Ag's filled d levels too high, so such a compound's gap is typically 1 to 2 eV too narrow, and can close."], "caution": "Some of these results are doubtful; see the notes after them.", "values": {"electron_mass_mₑ": 0.55, "electron_masses_by_direction_mₑ": {"along b": 0.53, "along c": 0.53, "along a": 0.58}, "electron_density_of_states_mass_mₑ": 0.54, "effective_density_of_conduction_states_at_300_K_per_cm3": 1e+19, "conduction_bottom_at": "Γ", "distance_to_the_next_conduction_band_eV": 4.14, "hole_mass_mₑ": 14, "hole_masses_by_direction_mₑ": {"along a": 10, "along b": 16, "along c": 18}, "hole_density_of_states_mass_mₑ": 16, "effective_density_of_valence_states_at_300_K_per_cm3": 1.6e+21, "valence_top_at": "zone-boundary point k = (0.5, 0, 0.5)", "distance_to_the_next_valence_band_eV": 0.0}, "structure": {"cell": {"a": 6.537, "b": 7.004, "c": 9.614}, "sites": [["Na", "4c", 0.25, 0.25, 0.25], ["Ag", "4e", 0, 0.25, 0.6527], ["Cd", "4a", 0, 0, 0], ["F", "8h", 0, 0.0311, 0.2266], ["F", "8i", 0.2199, 0.25, 0.0066]], "relaxed_in": "r²SCAN", "starting_structure": "a calculated one from the Alexandria database"}, "ground_state": {"method": "r²SCAN", "program": "dft", "energy_above_hull_meV_per_atom": 53, "magnetic_order": "none"}, "notes_on_the_results": {"notes": ["The gap of these bands, 2.07 eV, is well under HSE06's with spin–orbit coupling, 3.45, so their edges may be other states than the real ones, or have other shapes."], "on_the_method": {"known_error": "We have no test on bands as narrow as its holes', whose masses depend strongly on the functional, and whose real carriers often hop as small polarons."}}, "run_times": {"this_property": ["r²SCAN single point with band energies (14 atoms, 48 k-points, bands at 54 k-points): 17 s on 4 vCPUs (Intel Xeon).", "r²SCAN single point with band energies, 4 runs (14 atoms, 48 k-points): from 6 s (bands at 84 k-points) to 36 s (bands at 320 k-points) on 16 vCPUs, summing to 80 s.", "BoltzTraP2, band interpolation and Boltzmann transport (14 atoms, 7 bands, 365 irreducible k-points): 10 s on 4 vCPUs (AMD EPYC).", "Together these used 23 vCPU-minutes."]}}